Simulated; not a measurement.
{"material": "monolayer WSe₂ on Rh(111)", "family": "contacts to monolayer semiconductors", "design": {"channel": "WSe2", "contact": "Rh", "face": null}, "system": "monolayer WSe₂ on Rh(111)", "channel": "WSe₂", "contact": "Rh", "contact_structure": "fcc", "contact_face": "(111)", "method": "One unstrained sheet on a slab of the contact, relaxed in r²SCAN+rVV10 by our DFT code, with 0.1 eV of Gaussian smearing, from a structure that the learned potential PET-MAD had chosen and relaxed. The free sheet's HSE06 band edges, with spin–orbit shifts from r²SCAN in VASP, are placed by the electrostatic potential at the sheet's innermost atoms. The values are the cells' weighted mean.", "check_against_measurements": {"summary": "Against published spectra of 18 monolayers on clean conductors (such as those of Bruix et al.), hole barriers were 0.20 eV off (root mean square, and 0.64 at worst), and the change from one channel to another 0.13 eV off, while three monolayer transistors' electron barriers (Xing et al. and Liu et al.) were 0.16 to 0.63 eV under the calculated ones. The change from one contact to another is much less sure: in those spectra it was 0.23 eV off, no better than predicting no change (0.20), and in devices, mostly of thicker flakes that were calculated as one sheet, it was 0.34 eV off against 0.42, a gain that rests on one laboratory's series, with only 5 of 14 large calculated changes measured at half their size or more. One more measured contact gave no result, as its relaxation didn't settle. A later comparison, with one spectrum each of MoSSe, WSSe, PtTe₂, phosphorene, arsenene and PbI₂ (such as that of Sakano et al.), was worse: their hole barriers were 0.38 eV off (0.73 for phosphorene), and a change of channel 0.41 eV, against 0.73 for predicting none. Beyond those, only the dichalcogenides of Mo and W, PtSe₂, InSe and GaSe were compared. The other properties, the metallic compounds and most of the other contacts weren't.", "properties": {"electron barrier": {"bar": "missed, with an error of 0.23 eV in a change of contact in spectra, against 0.20 for predicting no change, though it met the bar in devices and, over all the spectra, for a change of channel", "least_change_taken_as_resolved": "0.45 eV"}, "hole barrier": {"bar": "missed, with an error of 0.23 eV in a change of contact in spectra, against 0.20 for predicting no change, though it met the bar in devices and, over all the spectra, for a change of channel", "least_change_taken_as_resolved": "0.45 eV"}}, "failed": {"a barrier's change between two contacts, against spectra": "an error in a change of 0.23 eV, against a bar of 0.40 and 0.20 for predicting no change, though it beat that against devices"}}, "limits": "This is an ideal, clean and static contact to an undoped sheet, unlike a metal that is evaporated straight onto one. The free sheet's edges are moved rigidly, which leaves out the contact's screening of the gap and the mixing of their states. Barriers read from transistors can be far lower. Only pure Fe, Co and Ni have spin, and no charge density wave is looked for, though a contact's free top layer can relax into one. The sheet can shift one thin slab's work function by up to about 0.3 eV.", "caution": "Some of these results are doubtful; see the notes after them.", "definitions": "The electron barrier is the sheet's conduction edge less the Fermi level, and the hole barrier the Fermi level less its valence edge. The spacing is between the two facing planes of atoms. The work of separation parts the two without letting either relax.", "free_sheet": {"structure": "2H", "lattice_A": [3.299, 3.299], "ionisation_energy_eV": 5.229, "electron_affinity_eV": 3.48}, "values": {"electron_barrier_eV": 0.966, "hole_barrier_eV": 0.783, "work_function_of_slab_underside_eV": 5.186, "vacuum_level_change_on_adding_sheet_eV": -0.769, "rigid_work_of_separation_J_per_m2": 1.304, "spacing_between_outer_planes_A": 2.381}, "cells": [{"contact_thickness": "4 planes", "contact_strains": [0.0249, 0.0249], "area_A2": 84.82, "weight": 0.5, "values": {"electron_barrier_eV": 0.983, "hole_barrier_eV": 0.766, "work_function_of_slab_underside_eV": 5.166, "vacuum_level_change_on_adding_sheet_eV": -0.727, "rigid_work_of_separation_J_per_m2": 1.312, "spacing_between_outer_planes_A": 2.374}, "largest_force_eV_per_A": 0.006, "structure_from_learned_potential": {"cell_A": [[9.896, 0.0, 0.0], [-4.948, 8.57, 0.0], [0.0, 0.0, 26.189]], "symbols": ["W", "Se", "Se", "W", "Se", "Se", "W", "Se", "Se", "W", "Se", "Se", "W", "Se", "Se", "W", "Se", "Se", "W", "Se", "Se", "W", "Se", "Se", "W", "Se", "Se", "Rh", "Rh", "Rh", "Rh", "Rh", "Rh", "Rh", "Rh", "Rh", "Rh", "Rh", "Rh", "Rh", "Rh", "Rh", "Rh", "Rh", "Rh", "Rh", "Rh", "Rh", "Rh", "Rh", "Rh", "Rh", "Rh", "Rh", "Rh", "Rh", "Rh", "Rh", "Rh", "Rh", "Rh", "Rh", "Rh", "Rh", "Rh", "Rh", "Rh", "Rh", "Rh", "Rh", "Rh", "Rh", "Rh", "Rh", "Rh", "Rh", "Rh", "Rh", "Rh"], "positions_A": [[3.748, 5.495, 17.458], [3.744, 7.405, 19.116], [3.744, 7.398, 15.752], [2.089, 8.356, 17.454], [2.102, 10.242, 19.146], [2.127, 10.265, 15.794], [0.454, 11.198, 17.478], [0.433, 13.099, 19.152], [0.484, 13.08, 15.806], [7.042, 5.482, 17.507], [7.02, 7.407, 19.153], [7.031, 7.366, 15.81], [5.393, 8.36, 17.454], [5.411, 10.255, 19.146], [5.409, 10.312, 15.798], [3.759, 11.221, 17.499], [3.747, 13.115, 19.189], [3.75, 13.123, 15.853], [10.33, 5.512, 17.507], [10.338, 7.425, 19.154], [10.289, 7.395, 15.811], [8.671, 8.353, 17.485], [8.69, 10.262, 19.142], [8.682, 10.257, 15.776], [7.048, 11.232, 17.48], [7.058, 13.132, 19.152], [7.025, 13.152, 15.803], [-0.022, 0.004, 13.369], [2.672, 0.669, 13.382], [0.734, 2.602, 13.417], [-1.145, 4.612, 13.432], [-3.036, 6.64, 13.423], [5.325, 1.317, 13.378], [3.425, 3.293, 13.374], [1.556, 5.242, 13.419], [-0.337, 7.247, 13.422], [7.945, 1.961, 13.416], [6.068, 3.993, 13.42], [4.195, 5.962, 13.374], [2.304, 7.894, 13.371], [3.806, 7.472, 11.259], [-3.426, 8.131, 11.259], [-0.381, 1.538, 11.259], [7.612, 3.516, 11.259], [5.709, 5.494, 11.259], [4.187, 0.22, 11.259], [2.284, 2.198, 11.259], [0.381, 4.175, 11.259], [-1.522, 6.153, 11.259], [6.851, 0.879, 11.259], [4.948, 2.857, 11.259], [3.045, 4.835, 11.259], [1.142, 6.812, 11.259], [2.664, 6.373, 9.114], [5.329, 7.032, 9.114], [8.374, 0.44, 9.114], [6.471, 2.417, 9.114], [4.568, 4.395, 9.114], [-1.903, 7.691, 9.114], [1.142, 1.099, 9.114], [-0.761, 3.077, 9.114], [-2.664, 5.054, 9.114], [0.761, 8.351, 9.114], [3.806, 1.758, 9.114], [1.903, 3.736, 9.114], [0.0, 5.714, 9.114], [1.522, 5.274, 7.0], [4.187, 5.933, 7.0], [2.284, 7.911, 7.0], [5.329, 1.318, 7.0], [3.426, 3.296, 7.0], [-3.045, 6.593, 7.0], [4.948, 8.57, 7.0], [7.993, 1.978, 7.0], [6.09, 3.956, 7.0], [-0.381, 7.252, 7.0], [2.664, 0.659, 7.0], [0.761, 2.637, 7.0], [-1.142, 4.615, 7.0]]}, "structure_after_dft": {"cell_A": [[9.896, 0.0, 0.0], [-4.948, 8.57, 0.0], [0.0, 0.0, 26.189]], "symbols": ["W", "Se", "Se", "W", "Se", "Se", "W", "Se", "Se", "W", "Se", "Se", "W", "Se", "Se", "W", "Se", "Se", "W", "Se", "Se", "W", "Se", "Se", "W", "Se", "Se", "Rh", "Rh", "Rh", "Rh", "Rh", "Rh", "Rh", "Rh", "Rh", "Rh", "Rh", "Rh", "Rh", "Rh", "Rh", "Rh", "Rh", "Rh", "Rh", "Rh", "Rh", "Rh", "Rh", "Rh", "Rh", "Rh", "Rh", "Rh", "Rh", "Rh", "Rh", "Rh", "Rh", "Rh", "Rh", "Rh", "Rh", "Rh", "Rh", "Rh", "Rh", "Rh", "Rh", "Rh", "Rh", "Rh", "Rh", "Rh", "Rh", "Rh", "Rh", "Rh"], "positions_A": [[3.747, 5.501, 17.441], [3.741, 7.404, 19.099], [3.742, 7.396, 15.709], [2.095, 8.352, 17.435], [2.097, 10.239, 19.122], [2.127, 10.266, 15.774], [0.446, 11.191, 17.462], [0.425, 13.096, 19.129], [0.487, 13.074, 15.789], [7.04, 5.479, 17.5], [7.016, 7.411, 19.13], [7.028, 7.357, 15.798], [5.384, 8.354, 17.436], [5.414, 10.251, 19.122], [5.409, 10.315, 15.777], [3.759, 11.216, 17.488], [3.746, 13.111, 19.17], [3.749, 13.123, 15.845], [10.332, 5.51, 17.499], [10.337, 7.431, 19.128], [10.28, 7.392, 15.798], [8.668, 8.363, 17.469], [8.689, 10.262, 19.128], [8.681, 10.256, 15.717], [7.056, 11.225, 17.461], [7.061, 13.128, 19.129], [7.021, 13.154, 15.785], [-0.022, 0.003, 13.373], [2.678, 0.678, 13.39], [0.725, 2.599, 13.414], [-1.149, 4.611, 13.44], [-3.025, 6.65, 13.423], [5.32, 1.316, 13.389], [3.43, 3.285, 13.384], [1.557, 5.23, 13.418], [-0.327, 7.239, 13.422], [7.938, 1.963, 13.412], [6.066, 4.0, 13.418], [4.198, 5.966, 13.38], [2.307, 7.889, 13.374], [3.806, 7.472, 11.253], [-3.426, 8.131, 11.253], [-0.381, 1.538, 11.253], [7.612, 3.516, 11.253], [5.709, 5.494, 11.253], [4.187, 0.22, 11.253], [2.284, 2.198, 11.253], [0.381, 4.175, 11.253], [-1.522, 6.153, 11.253], [6.851, 0.879, 11.253], [4.948, 2.857, 11.253], [3.045, 4.835, 11.253], [1.142, 6.812, 11.253], [2.664, 6.373, 9.133], [5.329, 7.032, 9.133], [8.374, 0.44, 9.133], [6.471, 2.417, 9.133], [4.568, 4.395, 9.133], [-1.903, 7.691, 9.133], [1.142, 1.099, 9.133], [-0.761, 3.077, 9.133], [-2.664, 5.054, 9.133], [0.761, 8.351, 9.133], [3.806, 1.758, 9.133], [1.903, 3.736, 9.133], [0.0, 5.714, 9.133], [1.522, 5.274, 7.016], [4.187, 5.933, 7.016], [2.284, 7.911, 7.016], [5.329, 1.318, 7.016], [3.426, 3.296, 7.016], [-3.045, 6.593, 7.016], [4.948, 8.57, 7.016], [7.993, 1.978, 7.016], [6.09, 3.956, 7.016], [-0.381, 7.252, 7.016], [2.664, 0.659, 7.016], [0.761, 2.637, 7.016], [-1.142, 4.615, 7.016]]}}, {"contact_thickness": "5 planes", "contact_strains": [0.0249, 0.0249], "area_A2": 84.82, "weight": 0.5, "values": {"electron_barrier_eV": 0.949, "hole_barrier_eV": 0.8, "work_function_of_slab_underside_eV": 5.205, "vacuum_level_change_on_adding_sheet_eV": -0.811, "rigid_work_of_separation_J_per_m2": 1.297, "spacing_between_outer_planes_A": 2.388}, "largest_force_eV_per_A": 0.027, "structure_from_learned_potential": {"cell_A": [[9.896, 0.0, 0.0], [-4.948, 8.57, 0.0], [0.0, 0.0, 28.362]], "symbols": ["W", "Se", "Se", "W", "Se", "Se", "W", "Se", "Se", "W", "Se", "Se", "W", "Se", "Se", "W", "Se", "Se", "W", "Se", "Se", "W", "Se", "Se", "W", "Se", "Se", "Rh", "Rh", "Rh", "Rh", "Rh", "Rh", "Rh", "Rh", "Rh", "Rh", "Rh", "Rh", "Rh", "Rh", "Rh", "Rh", "Rh", "Rh", "Rh", "Rh", "Rh", "Rh", "Rh", "Rh", "Rh", "Rh", "Rh", "Rh", "Rh", "Rh", "Rh", "Rh", "Rh", "Rh", "Rh", "Rh", "Rh", "Rh", "Rh", "Rh", "Rh", "Rh", "Rh", "Rh", "Rh", "Rh", "Rh", "Rh", "Rh", "Rh", "Rh", "Rh", "Rh", "Rh", "Rh", "Rh", "Rh", "Rh", "Rh", "Rh", "Rh", "Rh", "Rh", "Rh", "Rh"], "positions_A": [[4.88, 3.354, 19.651], [4.887, 5.256, 21.32], [4.853, 5.269, 17.969], [3.21, 6.204, 19.674], [3.22, 8.117, 21.32], [3.17, 8.086, 17.973], [1.554, 9.046, 19.653], [1.574, 10.953, 21.313], [1.579, 10.949, 17.948], [8.184, 3.321, 19.654], [8.157, 5.226, 21.325], [8.206, 5.202, 17.981], [6.525, 6.189, 19.627], [6.522, 8.098, 21.287], [6.526, 8.099, 17.924], [4.869, 9.05, 19.625], [4.882, 10.934, 21.323], [4.912, 10.964, 17.978], [11.486, 3.346, 19.678], [11.472, 5.243, 21.362], [11.468, 5.244, 18.025], [9.817, 6.178, 19.679], [9.801, 8.103, 21.324], [9.803, 8.064, 17.976], [8.173, 9.056, 19.629], [8.194, 10.951, 21.322], [8.186, 11.008, 17.976], [0.012, -0.018, 15.537], [2.637, 0.655, 15.541], [0.716, 2.622, 15.591], [-1.158, 4.655, 15.591], [-3.037, 6.62, 15.54], [5.331, 1.322, 15.544], [3.404, 3.26, 15.589], [1.527, 5.272, 15.603], [-0.37, 7.296, 15.59], [7.983, 1.979, 15.549], [6.093, 3.955, 15.545], [4.226, 5.903, 15.586], [2.328, 7.905, 15.587], [3.806, 7.472, 13.442], [-3.426, 8.131, 13.442], [-0.381, 1.538, 13.442], [7.612, 3.516, 13.442], [5.709, 5.494, 13.442], [4.187, 0.22, 13.442], [2.284, 2.198, 13.442], [0.381, 4.175, 13.442], [-1.522, 6.153, 13.442], [6.851, 0.879, 13.442], [4.948, 2.857, 13.442], [3.045, 4.835, 13.442], [1.142, 6.812, 13.442], [2.664, 6.373, 11.266], [5.329, 7.032, 11.266], [8.374, 0.44, 11.266], [6.471, 2.417, 11.266], [4.568, 4.395, 11.266], [-1.903, 7.691, 11.266], [1.142, 1.099, 11.266], [-0.761, 3.077, 11.266], [-2.664, 5.054, 11.266], [0.761, 8.351, 11.266], [3.806, 1.758, 11.266], [1.903, 3.736, 11.266], [0.0, 5.714, 11.266], [1.522, 5.274, 9.106], [4.187, 5.933, 9.106], [2.284, 7.911, 9.106], [5.329, 1.318, 9.106], [3.426, 3.296, 9.106], [-3.045, 6.593, 9.106], [4.948, 8.57, 9.106], [7.993, 1.978, 9.106], [6.09, 3.956, 9.106], [-0.381, 7.252, 9.106], [2.664, 0.659, 9.106], [0.761, 2.637, 9.106], [-1.142, 4.615, 9.106], [0.381, 4.175, 7.0], [3.045, 4.835, 7.0], [1.142, 6.812, 7.0], [4.187, 0.22, 7.0], [2.284, 2.198, 7.0], [5.709, 5.494, 7.0], [3.806, 7.472, 7.0], [6.851, 0.879, 7.0], [4.948, 2.857, 7.0], [-1.522, 6.153, 7.0], [-3.426, 8.131, 7.0], [-0.381, 1.538, 7.0], [7.612, 3.516, 7.0]]}, "structure_after_dft": {"cell_A": [[9.896, 0.0, 0.0], [-4.948, 8.57, 0.0], [0.0, 0.0, 28.362]], "symbols": ["W", "Se", "Se", "W", "Se", "Se", "W", "Se", "Se", "W", "Se", "Se", "W", "Se", "Se", "W", "Se", "Se", "W", "Se", "Se", "W", "Se", "Se", "W", "Se", "Se", "Rh", "Rh", "Rh", "Rh", "Rh", "Rh", "Rh", "Rh", "Rh", "Rh", "Rh", "Rh", "Rh", "Rh", "Rh", "Rh", "Rh", "Rh", "Rh", "Rh", "Rh", "Rh", "Rh", "Rh", "Rh", "Rh", "Rh", "Rh", "Rh", "Rh", "Rh", "Rh", "Rh", "Rh", "Rh", "Rh", "Rh", "Rh", "Rh", "Rh", "Rh", "Rh", "Rh", "Rh", "Rh", "Rh", "Rh", "Rh", "Rh", "Rh", "Rh", "Rh", "Rh", "Rh", "Rh", "Rh", "Rh", "Rh", "Rh", "Rh", "Rh", "Rh", "Rh", "Rh", "Rh"], "positions_A": [[4.889, 3.352, 19.639], [4.889, 5.256, 21.302], [4.852, 5.272, 17.954], [3.216, 6.208, 19.666], [3.22, 8.124, 21.3], [3.166, 8.09, 17.959], [1.554, 9.056, 19.64], [1.574, 10.954, 21.303], [1.579, 10.95, 17.9], [8.179, 3.314, 19.644], [8.15, 5.223, 21.304], [8.208, 5.195, 17.972], [6.523, 6.196, 19.615], [6.522, 8.098, 21.277], [6.527, 8.099, 17.891], [4.877, 9.047, 19.614], [4.88, 10.93, 21.304], [4.918, 10.964, 17.968], [11.489, 3.34, 19.671], [11.473, 5.244, 21.338], [11.466, 5.245, 18.024], [9.813, 6.181, 19.673], [9.8, 8.107, 21.306], [9.801, 8.061, 17.965], [8.168, 9.051, 19.618], [8.199, 10.949, 21.303], [8.191, 11.011, 17.962], [0.014, -0.024, 15.528], [2.63, 0.656, 15.534], [0.706, 2.622, 15.589], [-1.156, 4.67, 15.591], [-3.034, 6.626, 15.532], [5.336, 1.327, 15.544], [3.39, 3.256, 15.586], [1.526, 5.27, 15.62], [-0.363, 7.303, 15.587], [7.978, 1.979, 15.547], [6.096, 3.952, 15.544], [4.227, 5.896, 15.582], [2.339, 7.892, 15.585], [3.806, 7.472, 13.43], [-3.426, 8.131, 13.43], [-0.381, 1.538, 13.43], [7.612, 3.516, 13.43], [5.709, 5.494, 13.43], [4.187, 0.22, 13.43], [2.284, 2.198, 13.43], [0.381, 4.175, 13.43], [-1.522, 6.153, 13.43], [6.851, 0.879, 13.43], [4.948, 2.857, 13.43], [3.045, 4.835, 13.43], [1.142, 6.812, 13.43], [2.664, 6.373, 11.275], [5.329, 7.032, 11.275], [8.374, 0.44, 11.275], [6.471, 2.417, 11.275], [4.568, 4.395, 11.275], [-1.903, 7.691, 11.275], [1.142, 1.099, 11.275], [-0.761, 3.077, 11.275], [-2.664, 5.054, 11.275], [0.761, 8.351, 11.275], [3.806, 1.758, 11.275], [1.903, 3.736, 11.275], [0.0, 5.714, 11.275], [1.522, 5.274, 9.123], [4.187, 5.933, 9.123], [2.284, 7.911, 9.123], [5.329, 1.318, 9.123], [3.426, 3.296, 9.123], [-3.045, 6.593, 9.123], [4.948, 8.57, 9.123], [7.993, 1.978, 9.123], [6.09, 3.956, 9.123], [-0.381, 7.252, 9.123], [2.664, 0.659, 9.123], [0.761, 2.637, 9.123], [-1.142, 4.615, 9.123], [0.381, 4.175, 7.014], [3.045, 4.835, 7.014], [1.142, 6.812, 7.014], [4.187, 0.22, 7.014], [2.284, 2.198, 7.014], [5.709, 5.494, 7.014], [3.806, 7.472, 7.014], [6.851, 0.879, 7.014], [4.948, 2.857, 7.014], [-1.522, 6.153, 7.014], [-3.426, 8.131, 7.014], [-0.381, 1.538, 7.014], [7.612, 3.516, 7.014]]}}], "notes_on_the_results": {"notes": ["the sheet is chemically bound, by over 1 J/m², so mixed states may lie in its gap, and the barriers only say where the free sheet's edges would lie"]}, "run_times": ["starting structure from the learned potential PET-MAD, 2 runs (79 to 92 atoms): 40 to 46 s each on 16 vCPUs (AMD EPYC, Intel Xeon).", "r²SCAN+rVV10 relaxation in our DFT code, 2 runs (79 to 92 atoms): 564 to 601 s each on 16 vCPUs (AMD EPYC).", "r²SCAN+rVV10 single point in our DFT code, 2 runs (79 to 92 atoms): 108 to 185 s each on 60 vCPUs (AMD EPYC).", "r²SCAN+rVV10 single points on the whole and its two parts in our DFT code, 2 runs (79 to 92 atoms): 150 to 258 s each on 16 vCPUs (AMD EPYC)."]}